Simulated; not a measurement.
{"formula": "Sc2Fe2Ge2C", "space_group": "C2/m", "property": "Bader charges", "method": {"name": "r²SCAN, with Bader's analysis of the density", "program": "our DFT code", "known_error": "In our tests on over 100 crystals, our DFT code's and VASP's mean charges of an element differed by 0.01 e in the median, and by about 0.3 e at most, in perchlorates, where our DFT code's match a calculation with all the electrons."}, "notes": ["A Bader charge is not an oxidation state: in a salt it's usually smaller, and in an alloy it also counts how the atoms share the space.", "Our own script averages the atoms' charges, and gives any maximum of the density on a bond between two like atoms of a non-metal or metalloid to those atoms.", "Electrons between the atoms, as in an electride, count as an atom's unless the density has a maximum there.", "The remaining notes are on the crystal's structure and ground state.", "r²SCAN can give a metal moments that are too large, or that the real one lacks, and can choose the wrong order."], "values": {"mean_charges_e": {"Sc": 1.63, "Fe": 0.23, "Ge": -1.01, "C": -1.7}, "mean_basin_volumes_Å3": {"Sc": 10.8, "Fe": 12.4, "Ge": 21.5, "C": 13.8}}, "structure": {"cell": {"a": 10.391, "b": 3.583, "c": 6.722, "beta": 124.36}, "sites": [["Sc", "4i", 0.4391, 0, 0.7249], ["Fe", "4i", 0.2003, 0, 0.0764], ["Ge", "4i", 0.1442, 0, 0.6589], ["C", "2a", 0, 0, 0]], "relaxed_in": "r²SCAN", "starting_structure": "a calculated one, made by putting other elements into a structure from the Materials Project or the Crystallography Open Database and relaxing it with the learned potential PET-OMat"}, "ground_state": {"method": "r²SCAN", "program": "our DFT code", "energy_above_hull_meV_per_atom": 0, "magnetic_order": "antiferromagnetic"}, "run_times": {"this_property": ["Our DFT code, r²SCAN single point with Bader charges (14 atoms, 540 k-points, spin-polarised): 85 s on 16 vCPUs (AMD EPYC)."]}}